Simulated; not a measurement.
{"step": "Zn(iPr-amd)(C2H5)* → Zn(C2H5)* + iPr-amd*", "abbreviations": {"iPr-amd": "N,N'-diisopropylacetamidinate, C8H17N2"}, "face": "Co(0001)", "about": "Part of a network of reactions for the thermal atomic layer deposition of Co on itself. The slab was cut from the crystal at rev-vdW-DF2's lattice (a = 2.478, c = 4.003 Å), and is 6.0 Å thick, with its lowest 50% of atoms held. It's a magnet in rev-vdW-DF2, with up to 1.7 μB on an atom, and the learned potentials that proposed its structures take no spin. In rev-vdW-DF2's tests of this slab with Cl, CO and an adatom, a finer k-mesh than the energies' moved an energy of adsorption by up to 0.02 eV (1.2%), a wider cell (where the site was the same) by 0.01 eV (0.7%), and more held layers by 0.02 eV (0.9%), where the percentages are of those energies' mean size. r²SCAN+rVV10 makes the clean slab a stronger magnet than rev-vdW-DF2 does (1.80 μB an atom against 1.67), and can stand apart on it: counted from CH₄ and H₂, it puts a C atom 0.67 eV higher, against at most 0.13 on the pure metals without spin.", "method": "Plane-wave PAW DFT in our DFT code. rev-vdW-DF2 made the structures and vibrations, from starts that learned potentials proposed, and r²SCAN+rVV10, optB88-vdW and RPBE are single points on those structures. optB88-vdW is close kin to rev-vdW-DF2, so their agreement shows little, and RPBE has no dispersion, so it binds large fragments too weakly. A star marks what is adsorbed. Each fragment is alone in its cell on a clean face, where a film that grows is crowded and rough. Energies are electronic, with no zero-point energy unless they say so. The slab is Co100, with its lowest 50 atoms held, in a cell of 1.33 nm² by 25 Å, with a dipole correction. Its k-mesh is 2×2 shifted for structures and 2×2 shifted for energies, which are extrapolated from a Gaussian smearing of 0.2 eV. Each energy had a search for lower electronic states. rev-vdW-DF2's also tested for a magnet, and the other methods have spin only where it found one. Wavenumbers are with the slab held still, so by the reduced mass the stretch of a bond to one of its atoms is too low, by up to about half where that atom is much the lighter. Reactants and products are each at their lowest found, and apart, from runs that aren't among those timed here. Free molecules and solids were relaxed in rev-vdW-DF2 too, in cells and meshes of their own, and each method has one cutoff for them and the slab. Atoms count as bonded within 1.22 times the sum of their covalent radii plus 0.1 Å, and hollows of different stacking aren't told apart.", "search": "The learned potential PET-MAD began 32 scans, and refined the lowest, which it also tried at 24 other places. Another learned potential climbed from 32 copies of the lowest tops. DFT tried 5 of the lowest paths, and a lower one may exist. Moves between sites and conformers are taken to be faster than the step. One calculator jumped between all these structures, which is the likely cause of any warning on its trajectory's energy.", "known_errors": ["Against 15 barriers of small molecules on Ru, Rh, Ir and NiAl, derived from measurements (three are those of functionals that match molecular beams, one of them RPBE), the mean absolute error was 0.41 eV (46% of the mean size) in rev-vdW-DF2, 0.50 (55%) in r²SCAN+rVV10, 0.35 (39%) in optB88-vdW and 0.16 (18%) in RPBE. On average rev-vdW-DF2 put the 7 from the gas 0.56 eV (77%) too low, the 5 splittings on the surface 0.29 eV (31%) too low and the 3 recombinations 0.28 eV (22%) too high. In rev-vdW-DF2, 29 differences between them of over 0.2 eV (0.87 on average) were 58% off, and 86% had the right sign. So rev-vdW-DF2 missed our pass mark (0.2 eV and 25%, with differences under 50% off and 85% right in sign). RPBE met it. Trends between faces are barely tested. No measured case had a halogen, a precursor or a large ligand, or was on Mo or a silicide.", "In all 26 whole reactions that were checked against tabulated enthalpies (of metal halides, carbonyls and RuO₄), all four methods put the way from the gaseous precursor to the film too far uphill, by a mean 1.6 to 1.9 eV a molecule (47% to 57% of the mean size). Their spread doesn't show this error, and how it's shared among the steps is unknown.", "A random 162 steps were searched again on PET-MAD alone, about three times as hard and from another seed. In rev-vdW-DF2 its top was over 0.1 eV lower (about 14% of a typical barrier) in 24, and that much higher in 11. Only 10 of the lower ones were converged saddles that lead to the products, and those were at most 0.5 eV lower.", "As a test of the program alone, VASP made r²SCAN+rVV10 single points on the same structures for 1099 steps of smaller fragments without spin. Its barriers differed from our DFT code's by a mean 0.004 eV (0.6% of their mean size), and by at most 0.03."], "outcome": "The top is a saddle that was converged on DFT's forces, with a negative curvature along its mode. DFT relaxations from its two sides gave the structures before and after it. Those could stop at 0.05 eV/Å, so either may be a shelf and no true minimum.", "top_above_the_reactants_eV": {"rev-vdW-DF2": 0.09, "r²SCAN+rVV10": 0.15, "optB88-vdW": 0.16, "RPBE": 0.43, "range": "0.34 eV, 164% of their mean size (0.07 eV without RPBE)"}, "top_above_the_free_molecule_eV": {"rev-vdW-DF2": -2.13, "r²SCAN+rVV10": -2.49, "optB88-vdW": -2.22, "RPBE": 0.85, "range": "3.34 eV, 174% of their mean size (0.36 eV without RPBE)", "signs": "differ, but only by RPBE's"}, "reaction_energy_eV": {"rev-vdW-DF2": -0.38, "r²SCAN+rVV10": -0.32, "optB88-vdW": -0.32, "RPBE": -0.6, "range": "0.28 eV, 69% of their mean size (0.06 eV without RPBE)", "signs": "agree"}, "rates": {"about": "By transition-state theory, at kT/h over the highest in free energy of the top and the two sides, with no tunnelling, diffusion or count of equivalent paths. Where two fragments meet, a constant is per site, and is to be multiplied by both coverages. The adsorbate's atoms vibrate harmonically on a rigid slab, with imaginary modes and those under 50 cm⁻¹ raised to that, which understates the entropy of what is loosely bound.", "°C": [200, 300, 400], "forward": {"rev-vdW-DF2_zero_point_change_to_the_top_eV": -0.03, "rev-vdW-DF2_prefactor_over_the_top_at_300_°C_per_s": "6.5e+11", "log10_rate_constant_per_s": {"rev-vdW-DF2": [11.2, 11.3, 11.4], "r²SCAN+rVV10": [10.5, 10.7, 10.9], "optB88-vdW": [10.4, 10.7, 10.8], "RPBE": [7.5, 8.3, 8.8], "range": [3.7, 3.0, 2.6], "range_without_RPBE": [0.8, 0.6, 0.6]}}, "backward": {"rev-vdW-DF2_zero_point_change_to_the_top_eV": -0.03, "rev-vdW-DF2_prefactor_over_the_top_at_300_°C_per_s": "7.6e+10", "log10_rate_constant_per_s": {"rev-vdW-DF2": [6.3, 7.1, 7.6], "r²SCAN+rVV10": [6.2, 7.0, 7.6], "optB88-vdW": [6.2, 7.0, 7.6], "RPBE": [0.3, 2.2, 3.4], "range": [6.0, 4.9, 4.2], "range_without_RPBE": [0.1, 0.1, 0.0]}}, "from_the_gas": {"about": "Of an ideal gas that is trapped at every collision, and then either leaves or takes this step, on 15 sites a nm².", "collisions_per_site_and_s_at_10_Pa": [5300.0, 4800.0, 4400.0], "log10_chance_per_collision": {"rev-vdW-DF2": [0.0, 0.0, 0.0], "r²SCAN+rVV10": [0.0, 0.0, 0.0], "optB88-vdW": [0.0, 0.0, 0.0], "RPBE": [-18.0, -16.3, -15.2], "range": [18.0, 16.3, 15.2], "range_without_RPBE": [0.0, 0.0, 0.0]}}}, "in_rev-vdW-DF2": {"apart": {"Zn(iPr-amd)(C2H5)*": "Zn to 3 Co; N to 2 Co", "Zn(C2H5)*": "Zn to 3 Co", "iPr-amd*": "N to 2 Co; H to 1 Co; N to 1 Co"}, "along_the_path": {"before": {"eV_against_the_top_on_the_structures_mesh": -0.05, "parting_Zn1–N25_Å": 2.2, "bonded": "Zn to 3 Co; C to 1 Co; N to 2 Co; N to 1 Co"}, "top": {"eV_against_the_top_on_the_structures_mesh": 0.0, "parting_Zn1–N25_Å": 2.55, "bonded": "Zn to 3 Co; C to 1 Co; N to 2 Co; N to 1 Co"}, "after": {"eV_against_the_top_on_the_structures_mesh": -0.26, "parting_Zn1–N25_Å": 4.22, "bonded": "Zn to 3 Co; C to 1 Co; N to 2 Co (×2)"}}, "at_the_top": {"bonds_to_the_slab_Å": {"Zn1–Co(s)": [2.45, 2.5, 2.85], "C13–Co(s)": [2.1], "N14–Co(s)": [1.98, 2.0], "N25–Co(s)": [2.09]}, "own_bonds_Å": {"Zn1–C2": 1.99, "C2–C5": 1.53, "C9–C13": 1.52, "C13–N14": 1.43, "N14–C15": 1.5, "C15–C17": 1.52, "C15–C21": 1.53, "C13–N25": 1.38, "N25–C26": 1.49, "C26–C28": 1.51, "C26–C32": 1.54}, "bader_charge_e": -0.47, "bader_charges_e": {"Zn1": 0.53, "C2": -0.26, "C5": 0.03, "C9": 0.01, "C13": 0.65, "N14": -1.02, "C15": 0.31, "C17": 0.02, "C21": 0.01, "N25": -1.02, "C26": 0.33, "C28": -0.0, "C32": 0.02}, "work_function_eV": {"clean": 5.22, "with_it": 4.09}, "d_band_centre_of_the_bonded_atoms_when_clean_eV": -1.39, "moment_of_the_cell_μB": {"clean": 165.6, "with_it": 164.16}, "largest_move_of_a_slab_atom_Å": 0.27, "wavenumbers_cm-1": "31i 47 63 67 80 88 94 103 106 127 136 148 156 172 188 206 213 225 228 236 255 266 290 293 320 332 390 398 415 431 475 484 521 592 611 629 751 767 849 879 889 894 897 921 922 928 940 973 987 988 1074 1092 1095 1104 1115 1130 1140 1180 1210 1232 1259 1273 1309 1332 1339 1347 1354 1356 1360 1363 1379 1402 1409 1417 1421 1426 1431 1433 1440 1440 1443 1449 1457 2651 2736 2897 2908 2915 2926 2933 2935 2942 2945 2962 2967 2987 2987 2996 2998 2999 3011 3018 3026 3026 3045", "structure_Å": "Zn1 0.00 0.00 2.11; C2 -0.94 -0.24 3.85; H3 -0.21 -0.60 4.60; H4 -1.27 0.76 4.16; C5 -2.12 -1.20 3.72; H6 -1.80 -2.21 3.42; H7 -2.84 -0.86 2.95; H8 -2.68 -1.29 4.66; C9 4.70 0.40 2.92; H10 4.57 0.19 4.00; H11 5.53 -0.22 2.55; H12 5.01 1.45 2.82; C13 3.45 0.12 2.12; N14 3.25 -1.21 1.64; C15 3.27 -2.36 2.60; H16 3.06 -3.26 1.96; C17 2.11 -2.29 3.59; H18 2.18 -1.40 4.23; H19 1.15 -2.26 3.05; H20 2.12 -3.18 4.24; C21 4.60 -2.66 3.30; H22 5.44 -2.60 2.59; H23 4.80 -1.98 4.14; H24 4.56 -3.69 3.70; N25 2.36 0.97 2.15; C26 2.42 2.09 3.13; H27 3.42 2.57 3.08; C28 1.39 3.16 2.84; H29 1.39 3.91 3.64; H30 0.37 2.74 2.75; H31 1.62 3.73 1.91; C32 2.18 1.57 4.55; H33 1.14 1.22 4.66; H34 2.84 0.74 4.83; H35 2.35 2.38 5.27; Co(s) -1.69 0.94 0.02; Co(s) -0.48 -1.21 -0.03; Co(s) 0.79 0.97 0.01; Co(s) 3.23 1.06 0.25; Co(s) 1.97 -1.25 0.10; Co(s) 4.44 -1.21 0.05"}}, "notes": ["Whatever has over nine atoms other than H is in a wider cell than the rest. Each energy is taken against its own cell's clean slab.", "In RPBE the reactant lies above the free molecule at this structure, so that method's rates here mean little.", "No barrier was sought between the gas and its adsorbed state."], "run_times": ["a search for a fragment's poses with the learned potential PET-MAD (135 atoms): 2,094 s on 16 vCPUs (Intel Xeon).", "a search for a step's saddles with the learned potential PET-MAD (135 atoms): 2,124 s on 16 vCPUs (AMD EPYC).", "rev-vdW-DF2 search for a saddle and its ends in our DFT code, with the learned potential PET-MAD choosing the steps, 2 runs (135 atoms): 2,342 to 3,787 s each on 16 vCPUs (AMD EPYC).", "rev-vdW-DF2 relaxation of a slab in our DFT code (100 atoms): 225 s on 16 vCPUs (AMD EPYC).", "rev-vdW-DF2 single point on a slab in our DFT code, with a search for lower electronic states, 3 runs (100 to 135 atoms): 552 to 1,384 s each on 16 vCPUs (Intel Xeon).", "r²SCAN+rVV10 single point on a slab in our DFT code, with a search for lower electronic states, 2 runs (100 to 135 atoms): 836 to 1,111 s each on 16 vCPUs (Intel Xeon).", "optB88-vdW single point on a slab in our DFT code, with a search for lower electronic states, 2 runs (100 to 135 atoms): 289 to 404 s each on 16 vCPUs (AMD EPYC).", "RPBE single point on a slab in our DFT code, with a search for lower electronic states, 2 runs (100 to 135 atoms): 297 to 360 s each on 16 vCPUs (AMD EPYC, Intel Xeon).", "searches for saddles and their ends with a learned potential, and not DFT (135 atoms): 16 s on one shared H100.", "rev-vdW-DF2 force constants of an adsorbate by finite differences in our DFT code, 6 runs (135 atoms): 2,012 to 4,230 s each on 16 vCPUs (AMD EPYC, Intel Xeon)."]}